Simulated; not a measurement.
{"formula": "Tl2PmP2S7", "space_group": "C2/m", "property": "relaxed structure and formation energy", "method": {"name": "r²SCAN+rVV10", "program": "our DFT code"}, "notes": ["A learned potential took the relaxation's first steps, and DFT finished it. No distortion of lower symmetry was looked for, except any that an order of spins or orbitals brings, so the crystal may be unstable against one.", "The values with spin–orbit coupling rest on a further run, with no atom moved. All the others leave it out. In our tests on six compounds, our DFT code and VASP differed by 0.01 eV per atom on average in the coupling's effect on the formation energy.", "The hull is built from a list of measured and predicted phases of these elements, in the same method. Most of those were relaxed by a learned potential and then loosely by DFT, which in a few left the potential's cell as it was.", "The density takes Pm's mass number as 145.", "A label such as Tl1 counts that element's sites, in the structure's order.", "Our list of phases has no other structure of this formula, so none was compared.", "Pm is calculated as trivalent, with its 4f electrons held in the core, so their moment and levels are left out. Its PAW file is pslibrary's, regenerated with an added f projector that was set by agreement with VASP.", "Holding 4f in the core leaves false steps in formation energy from one lanthanide to the next. The energy above the hull mostly cancels these steps. A frozen 4f shell overstates the lanthanides' contraction. In our r²SCAN tests against measured cells, insulators' volumes were typically 2% too large with Pr or Nd and 1 to 2% too small with Dy to Tm, against 0.5% too large with Y, La or Lu.", "Promethium has no stable isotope, so this crystal is radioactive.", "The gap in r²SCAN+rVV10 is usually too narrow, but the 4f levels that are left out, above all Pr's and Tb's, can really lie inside a wide gap, and make the real one narrower still.", "Its values with spin–orbit coupling are our DFT code's without it, plus the changes that VASP finds in r²SCAN, since our DFT code can't add it with our PAW files that hold 4f electrons in the core."], "values": {"formation_energy_eV_per_atom": -0.896, "energy_above_hull_meV_per_atom": 0, "band_gap_eV": 2.38, "gap_is_direct": true, "least_direct_gap_eV": 2.38, "density_g_per_cm3": 4.66, "volume_Å3_per_atom": 24.94, "magnetic_order_without_4f_moments": "none", "formation_energy_with_spin_orbit_eV_per_atom": -0.873, "band_gap_with_spin_orbit_eV": 2.34, "least_direct_gap_with_spin_orbit_eV": 2.34, "dimensions_of_bonding": 3, "is_polar": false, "nearest_neighbours_Å": {"P–S": 2.0, "Pm–S": 2.84, "Tl–S": 3.16}, "neighbours": {"Tl1": "10 S at 3.32 to 3.65 Å", "Tl2": "9 S at 3.16 to 3.74 Å", "Pm": "9 S (6 at 2.84 to 2.91 and 3 at 3.42 to 3.53 Å)", "P1": "4 S (1 at 2.03, 2 at 2.04 and 1 at 2.06 Å)", "P2": "3 S (1 at 2.00 and 2 at 2.03 Å) and 1 P at 2.20 Å", "S1": "1 P at 2.06 Å, 3 Pm (1 at 2.91 and 2 at 3.53 Å) and 1 Tl at 3.33 Å", "S2, S4 and S5": "1 P at 2.03 to 2.04 Å, 1 Pm at 2.84 to 2.88 Å and 3 Tl at 3.16 to 3.74 Å", "S3": "1 P at 2.00 Å, 3 Tl (1 at 3.18 and 2 at 3.32 Å) and 1 Pm at 3.42 Å"}, "shortest_distances_of_other_pairs_Å": {"Pm–P": 3.39, "Tl–P": 3.49}, "lowest_mixture_of_other_formulas": [{"formula": "PmPS4", "space_group": "P2_1/c", "share_of_atoms": 0.5, "formation_energy_eV_per_atom": -1.227, "structure_is_by_analogy": true}, {"formula": "Tl4P2S6", "space_group": "Pbca", "share_of_atoms": 0.5, "formation_energy_eV_per_atom": -0.497, "structure_is_from": "the Materials Project"}], "energy_above_that_mixture_meV_per_atom": -34}, "structure": {"cell": {"a": 20.47, "b": 6.632, "c": 9.3, "beta": 108.52}, "sites": [["Tl", "4i", 0.0119, 0, 0.2578], ["Tl", "4i", 0.3189, 0, 0.6872], ["Pm", "4i", 0.344, 0, 0.1625], ["P", "4i", 0.1643, 0, 0.0591], ["P", "4i", 0.4511, 0, 0.5257], ["S", "4i", 0.2178, 0, 0.9054], ["S", "4i", 0.2303, 0, 0.275], ["S", "4i", 0.4809, 0, 0.7523], ["S", "8j", 0.1005, 0.25, 0.5754], ["S", "8j", 0.1014, 0.2456, 0.0229]], "relaxed_in": "r²SCAN+rVV10", "before_relaxation": {"source": "a guess, made by putting other elements into another crystal's structure, and relaxing or resizing it with learned potentials", "space_group": "C2/m", "cell": {"a": 21.702, "b": 6.635, "c": 9.679, "beta": 109.99}, "sites": [["Tl", "4i", 0.0012, 0, 0.2657], ["Tl", "4i", 0.3255, 0, 0.7042], ["Pm", "4i", 0.3372, 0, 0.157], ["P", "4i", 0.1675, 0, 0.0529], ["P", "4i", 0.4503, 0, 0.5092], ["S", "4i", 0.2171, 0, 0.9089], ["S", "4i", 0.2312, 0, 0.2619], ["S", "4i", 0.4671, 0, 0.7251], ["S", "8j", 0.0966, 0.2528, 0.5988], ["S", "8j", 0.1086, 0.2473, 0.0133]]}}, "notes_on_the_results": {"notes": ["Through its 10 S, Tl1 shares faces with 4 Tl and 2 Pm, edges with 4 P, and corners with 6 Tl, 4 Pm and 2 P. Through its 9 S, Tl2 shares faces with 2 Tl, 2 Pm and 1 P, edges with 2 Tl, 2 Pm and 2 P, and corners with 6 Tl, 1 Pm and 2 P. Through its 9 S, Pm shares faces with 4 Tl, edges with 2 Tl, 2 Pm and 4 P, and corners with 5 Tl, 2 Pm and 1 P. Through its 4 S, P1 shares edges with 4 Tl and 3 Pm, and corners with 2 Tl. Through its 3 S, P2 shares a face with 1 Tl, edges with 2 Tl and 1 Pm, and corners with 2 Tl and 1 Pm.", "The formation energy is relative to hcp Tl, double hcp Pm, black P (measured enthalpies usually start from red P or else from white P, which lies higher) and orthorhombic S₈.", "No moments survive from a start with parallel spins.", "The band gap is direct, at a point near k = (0.37, 0, −0.43). Here k is in the reciprocal axes of the conventional cell.", "In VASP's r²SCAN, the gap with spin–orbit coupling is 2.36 eV, against 2.41 eV without it."], "on_the_method": {"known_error": "On compounds with a large volume per atom in our tests, it missed measured formation enthalpies by 0.06 eV per atom and volumes by 1.7% on average. Its competing phases and elements may have used any of our builds. Put on one zero, their energies agreed within 0.13 meV per atom in nine of ten, but about one magnetic run in fifty ended in another state."}}, "run_times": {"relaxation_and_ground_state": ["The learned potential PET-OMat, first guess at the structure, which DFT may not use (24 atoms): 13 s on 4 vCPUs (AMD EPYC).", "Our DFT code, r²SCAN+rVV10 single point (24 atoms, 16 k-points, spin-polarised): 6 s on 16 vCPUs (AMD EPYC).", "Our DFT code, r²SCAN+rVV10 relaxation, 3 runs (24 atoms): from 5 s (16 k-points, 2 steps) to 12 s (16 k-points, 10 steps) on 16 vCPUs (AMD EPYC), summing to 25 s.", "Our DFT code, r²SCAN+rVV10 single point with band energies, 3 runs (24 atoms, 16 k-points): from 9 s (bands at 52 k-points) to 18 s (bands at 80 k-points) on 16 vCPUs (AMD EPYC), summing to 42 s."]}}